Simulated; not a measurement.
{"formula": "Rb2BeTiSe4", "space_group": "Fddd", "property": "band gap", "method": {"name": "HSE06, without phonons or spin–orbit coupling, but for the values that name the coupling", "program": "dft", "known_error": "In our tests on 150 semiconductors to which it gave 1 to 4 eV, HSE06 missed the measured gap by 0.3 eV on average, and was up to about 1 eV too narrow in ionic ones."}, "values": {"band_gap_eV": 2.6, "gap_type": "direct", "valence_top_at": "Γ", "conduction_bottom_at": "Γ", "least_direct_gap_eV": 2.6, "band_gap_with_spin_orbit_eV": 2.59}, "structure": {"origin_choice": 2, "cell": {"a": 5.677, "b": 13.623, "c": 24.41}, "sites": [["Rb", "16g", 0.125, 0.125, 0.4471], ["Be", "8a", 0.125, 0.125, 0.125], ["Ti", "8b", 0.125, 0.125, 0.625], ["Se", "32h", 0.112, 0.2794, 0.3219]], "relaxed_in": "r²SCAN+rVV10", "starting_structure": "a calculated one from the Alexandria database"}, "ground_state": {"method": "r²SCAN+rVV10", "program": "dft", "energy_above_hull_meV_per_atom": 0, "band_gap_eV": 1.9, "magnetic_order": "none"}, "notes_on_the_results": {"notes": ["The gap with spin–orbit coupling is HSE06's, less the 0.01 eV that the coupling takes from the gap in r²SCAN on this structure."]}, "run_times": {"this_property": ["HSE06 single point with band energies (16 atoms, 30 k-points, bands at 4 k-points): 32 s on 32 vCPUs (Intel Xeon).", "r²SCAN single point, 2 runs (16 atoms): 19 s (20 k-points) and 41 s (80 k-points) on 4 vCPUs (Intel Xeon).", "r²SCAN single point with band energies (16 atoms, 20 k-points, bands at 63 k-points): 23 s on 16 vCPUs (Intel Xeon).", "r²SCAN single point with band energies (16 atoms, 20 k-points, bands at 5 k-points): 21 s on 4 vCPUs (Intel Xeon).", "r²SCAN+SOC single point with band energies (16 atoms, 20 k-points, with a search for the band edges over many further k-points): 26 s on 16 vCPUs (Intel Xeon).", "Together these used 36 vCPU-minutes.", "Of these, the runs added for a study of the band edges with spin–orbit coupling (methods run: r²SCAN, r²SCAN+SOC) used 18 vCPU-minutes.", "A calculation may also rest on runs that weren't added for it."]}}